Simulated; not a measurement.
{"formula": "Cs2LiPuI6", "space_group": "C2/m", "property": "refractive index and optical absorption", "method": {"name": "r²SCAN+rVV10 by independent particles, moved to HSE06's gap, without excitons, local fields, phonons or spin–orbit coupling", "program": "dft", "known_error": "We have no test on magnets, and in our tests on 54 other crystals with direct gaps over 1.2 eV, it missed the refractive index measured below the gap by 3% on average."}, "notes": ["Spin–orbit coupling, which is left out, splits a partly filled f shell, and may change the gap and this spectrum markedly.", "The onsets share the error of HSE06's gap. We have no test on such magnets, and in our tests on four magnetic dioxides of actinides HSE06 missed the measured gap by 0.3 eV on average.", "The remaining notes are on the crystal's structure and ground state.", "A partly filled 5f shell has several states in r²SCAN, and a calculation can end in one that is up to 0.1 eV per atom above the lowest, with another gap and another ranking of the magnetic orders. An order of the 5f electrons can distort a crystal far more here than it really does: in our tests it strained a cubic one by 3.5%.", "r²SCAN puts the filled 5f levels of plutonium too high and the empty ones too low, so the real gap may be much wider than r²SCAN's, as it was by 1.5 to 2 eV in our tests of three dioxides.", "With spin–orbit coupling a gap in r²SCAN+rVV10 is usually too narrow, so it needn't be nearer the real one than the gap without.", "r²SCAN+rVV10 can choose the wrong magnetic order, or give one to a crystal that really has none."], "caution": "Some of these results are doubtful; see the notes after them.", "structure": {"cell": {"a": 14.302, "b": 8.311, "c": 7.198, "beta": 94.5}, "sites": [["Cs", "4i", 0.3359, 0, 0.2573], ["Li", "2a", 0, 0, 0], ["Pu", "2c", 0, 0, 0.5], ["I", "4i", 0.1696, 0, 0.7902], ["I", "8j", 0.0862, 0.2551, 0.2569]], "relaxed_in": "r²SCAN+rVV10", "starting_structure": "a calculated one from the Alexandria database"}, "values": {"refractive_index_at_long_wavelengths": 1.85, "electronic_permittivity": 3.41, "refractive_index_at_589_nm": 1.89, "refractive_index_at_589_nm_by_polarisation": {"along a": 1.88, "along b": 1.89, "perpendicular to the ab plane": 1.9}, "birefringence_at_long_wavelengths": 0.02, "birefringence_at_589_nm": 0.023, "abbe_number": 29, "onset_of_direct_absorption_at_1_per_μm_eV": 3.31, "onset_above_band_gap_eV": 0.19, "onset_of_direct_absorption_at_10_per_μm_eV": 5.24, "direct_absorption_at_589_nm_per_μm": 0, "efficiency_of_an_ideal_solar_cell_0.5_μm_thick_by_direct_absorption_percent": 0.5}, "ground_state": {"method": "r²SCAN+rVV10", "program": "dft", "energy_above_hull_meV_per_atom": 0, "magnetic_order": "antiferromagnetic", "kind_of_order_is_decided_in_this_method": false}, "notes_on_the_results": {"notes": ["Every transition is moved up by 2.10 eV, which makes the least direct gap 3.13 eV, as in HSE06. That is also its band gap, to within 0.02 eV.", "The transition across r²SCAN+rVV10's least direct gap is forbidden or nearly so: its Kane energy 2|p|²/m is under 0.01 eV. No transition at that point up to 3.0 eV higher has a mean Kane energy of 1 eV.", "Some polarisation reaches 1 per μm at 3.30 eV, but from 3.40 to 4.17 eV none does, and only at 4.23 eV do they all. The first polarisation lies along b and the last at 25° from a, 90° apart. In between, the strongest absorption falls back to 0.00 per μm, at 3.67 eV.", "Up to 10 eV, the mean ε₂, smoothed by 0.1 eV, has 5 peaks, of which the lowest in energy and the most prominent are 0.51 at 4.4 eV, 1.7 at 6.0 eV, 3.6 at 7.4 eV and 6.6 at 9.5 eV.", "Sunlight (AM1.5G) offers 1.3 mA/cm² above the band gap of 3.12 eV, of which a film 500 nm thick on a mirror, with no reflection at its front, absorbs 0.2. With only the radiative loss of a perfect absorber with that gap, a film's efficiency would be 0.5%. That is as uncertain as the absorption near the edge.", "The shift exceeds the gap that it corrects, so the strength of the absorption near the edge is uncertain. Where that absorption is strong, the index is uncertain too, even at long wavelengths. In a magnet one shift for all transitions is crude, and those within an ion's own shell, which colour many such crystals, are missing. With Pu, spin–orbit coupling could lower the edge by anything from almost nothing to about 1.2 eV, and no value from this spectrum is corrected for that. If p, d or f levels of Pu and I form a band edge, spin–orbit coupling mixes them, which can brighten a weak or forbidden transition, though not one that parity forbids, and can shrink the spread between polarisations. r²SCAN+rVV10 misplaces the f levels of Pu, so the transitions from or to them are unreliable.", "A weaker band lies below the main absorption, and the onset at 1 per μm may be either's.", "The remaining notes are on the crystal's structure and ground state.", "The crystal's relaxation began in space group P-3m1 with 10 atoms in the primitive cell, and didn't keep that symmetry.", "The ground state's moments on plutonium are the spins alone, without the orbital moments that spin–orbit coupling brings. The real moments on plutonium, and their order, may be quite different, or they may vanish.", "The magnetic order is undecided, since the lowest states are too close to rank with confidence.", "The ground state's band edges weren't searched for again with spin–orbit coupling, so its gap with that may be too wide."]}, "run_times": {"this_property": ["HSE06 single point with band energies, 2 runs (20 atoms, 12 k-points, bands at 4 k-points, spin-polarised): 16 to 17 min each on 32 vCPUs (Intel Xeon).", "PBEsol+U single point, 3 runs (20 atoms, 3 k-points, spin-polarised): 29 s to 3.0 min each on 4 vCPUs (Intel Xeon), summing to 4.5 min.", "PBEsol+U search for the lowest filling of the orbitals (20 atoms, 3 k-points, spin-polarised, light settings): 3.1 min on 4 vCPUs (Intel Xeon).", "r²SCAN+rVV10 single point with independent-particle optics, 2 runs (20 atoms, 72 k-points, spin-polarised): 1.9 min (1 k-point for the optics, 61 empty bands) and 60 min (165 empty bands, k·p interpolation between the k-points) on 16 vCPUs (AMD EPYC).", "Together these used 34 vCPU-hours."]}}